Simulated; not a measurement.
{"formula": "LaCuW2O8", "space_group": "P-1", "property": "effective masses", "method": {"name": "r²SCAN without spin–orbit coupling or phonons, as the bare bands' conductivity masses, averaged over each edge's carriers at 300 K", "program": "The DFT code and BoltzTraP2 26.3.1", "known_error": "We have no test on bands as narrow as its holes', whose masses depend strongly on the functional, and whose real carriers often hop as small polarons, while in our tests the electrons' masses of 12 semiconductors were 8% off HSE06's."}, "notes": ["A carrier's mass is the harmonic mean over directions.", "The distance to the next band is the least at one k-point, among the states within 0.1 eV of the edge.", "Spin–orbit coupling on its heavy atoms can change the masses markedly.", "Coordinates of k are in the reciprocal axes of the conventional cell.", "The remaining notes are on the crystal's structure and ground state.", "A crystal with this formula and space group has been made, but this one began from another, predicted structure, and needn't have the same arrangement of atoms.", "r²SCAN binds monovalent Cu in oxides too weakly against divalent Cu and the metal, by about 0.1 eV for each Cu atom in our test against measurement. So it makes Cu₂O unstable against CuO and Cu, though the real one is stable.", "r²SCAN puts Cu's and Ag's filled d levels too high, so such a compound's gap is typically 0.8 to 1.5 eV too narrow, and can close."], "values": {"electron_mass_mₑ": 1.8, "electron_masses_by_direction_mₑ": {"at 16° from [1−1−1]": 1.1, "at 11° from [01−1]": 1.8, "at 14° from the normal to the bc plane": 4.0}, "electron_density_of_states_mass_mₑ": 3.0, "effective_density_of_conduction_states_at_300_K_per_cm3": 1.3e+20, "conduction_bottom_at": "near k = (0.19, −0.52, 0.57)", "distance_to_the_next_conduction_band_eV": 0.5, "hole_mass_mₑ": 4.6, "hole_masses_by_direction_mₑ": {"at 8° from b": 2.9, "at 7° from the normal to the bc plane": 4.1, "at 9° from the normal to the ab plane": 18}, "hole_density_of_states_mass_mₑ": 4.6, "effective_density_of_valence_states_at_300_K_per_cm3": 2.5e+20, "valence_top_at": "zone-boundary point k = (0.5, −0.5, 0)", "distance_to_the_next_valence_band_eV": 0.44}, "structure": {"cell": {"a": 4.969, "b": 6.058, "c": 6.368, "alpha": 109.22, "beta": 92.69, "gamma": 110}, "sites": [["La", "1a", 0, 0, 0], ["Cu", "1f", 0.5, 0, 0.5], ["W", "2i", 0.2441, 0.477, 0.6627], ["O", "2i", 0.022, 0.6854, 0.6568], ["O", "2i", 0.0174, 0.2599, 0.7705], ["O", "2i", 0.4694, 0.299, 0.5217], ["O", "2i", 0.4863, 0.7207, 0.9109]], "relaxed_in": "r²SCAN", "starting_structure": "a calculated one from the Alexandria database"}, "ground_state": {"method": "r²SCAN", "program": "dft", "energy_above_hull_meV_per_atom": 26, "magnetic_order": "none"}, "notes_on_the_results": {"notes": ["The remaining notes are on the crystal's structure and ground state.", "Another structure of this formula, a measured one (COD 2002489) in space group P-1 too but with its atoms arranged differently, lies 13 meV per atom below the crystal."]}, "run_times": {"this_property": ["r²SCAN single point with band energies, 5 runs (12 atoms, 64 k-points): from 10 s (bands at 170 k-points) to 12 s (bands at 320 k-points) on 16 vCPUs (AMD EPYC), summing to 55 s.", "r²SCAN single point with band energies (12 atoms, 64 k-points, bands at 1 k-point): 10 s on 4 vCPUs (AMD EPYC).", "BoltzTraP2, band interpolation and Boltzmann transport (12 atoms, 4 bands, 683 irreducible k-points): 10 s on 4 vCPUs (AMD EPYC).", "Together these used 16 vCPU-minutes."]}}